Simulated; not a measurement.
{"formula": "Ba2Pt5Ge4", "space_group": "Cmce", "property": "electric field gradients and quadrupole couplings", "method": {"name": "r²SCAN", "program": "dft", "known_error": "These runs use's own PAW data, which differ from the ground state's."}, "notes": ["The gradients are for atoms at rest. Vzz is the tensor's principal value of largest size. A coupling is the size of eQVzz/h, for the isotope's tabulated quadrupole moment Q (Stone, IAEA, INDC(NDS)-0833, 2021). A site's number counts its element's sites in the structure's order.", "Spin–orbit coupling is left out, which can move the gradients at and beside Pt. In our tests it moved some heavy elements' by next to nothing, and Bi's in Bi₂Se₃ by over half."], "caution": "Some of these results are doubtful; see the notes after them.", "values": {"sites": {"Ba": {"Vzz_1e21_V_per_m2": 12.3, "asymmetry": 0.83, "isotope": "137Ba", "quadrupole_coupling_size_MHz": 70.0, "highest_NQR_line_MHz": 38.8}, "Pt1": {"Vzz_1e21_V_per_m2": 14.6, "asymmetry": 0.71, "Vzz_axis": "at 87° to its shortest bond (to Ge)"}, "Pt2": {"Vzz_1e21_V_per_m2": -19.2, "asymmetry": 0.91, "Vzz_axis": "along b"}, "Pt3": {"Vzz_1e21_V_per_m2": -20.0, "asymmetry": 0.8, "Vzz_axis": "along b"}, "Ge": {"Vzz_1e21_V_per_m2": 8.28, "asymmetry": 0.35, "isotope": "73Ge", "quadrupole_coupling_size_MHz": 39.2, "highest_NQR_line_MHz": 6.47}}}, "structure": {"cell": {"a": 11.278, "b": 14.013, "c": 5.921}, "sites": [["Ba", "8f", 0, 0.1392, 0.4718], ["Pt", "4a", 0, 0, 0], ["Pt", "8e", 0.25, 0.0231, 0.25], ["Pt", "8e", 0.25, 0.2288, 0.25], ["Ge", "16g", 0.1669, 0.1237, 0.9456]], "relaxed_in": "r²SCAN", "starting_structure": "a guess, made by putting other elements into another crystal's structure, and relaxing or resizing it with learned potentials"}, "ground_state": {"method": "r²SCAN", "program": "dft", "energy_above_hull_meV_per_atom": 24, "magnetic_order": "none"}, "notes_on_the_results": {"notes": ["By Löwdin's projections in the DFT code, Pt1's d orbitals hold 9.08 electrons, and dxy + dx²−y² − (dxz + dyz)/2 − dz² is −0.22, with z along the axis of Vzz; Pt2's d orbitals hold 9.01 electrons, and dxy + dx²−y² − (dxz + dyz)/2 − dz² is +0.11, with z along the axis of Vzz; Pt3's d orbitals hold 9.03 electrons, and dxy + dx²−y² − (dxz + dyz)/2 − dz² is +0.11, with z along the axis of Vzz. These counts move charge from anions to cations, so they compare only between sites with like neighbours, and to about 0.03 electron. A positive imbalance makes Vzz more positive, but uneven p orbitals, which aren't counted, often outweigh it.", "The gradient at Pt1, Pt2 and Pt3 is what is left of large parts that cancel.", "At Ba and Ge, a coarser mesh of k-points may change the gradient by up to a quarter, or by 0.04 × 10²¹ V/m² where it is small.", "We haven't compared a gradient at Pt1, Pt2 and Pt3 with measurement, so the known error doesn't cover it.", "Where the asymmetry is near 1, Vzz's sign and axis say little.", "The remaining notes are on the crystal's structure and ground state.", "Learned potentials relaxed some other structures of this formula and put them higher, and DFT didn't calculate them, so one may still be lower."]}, "run_times": {"this_property": ["r²SCAN single point with electric field gradients (22 atoms, 432 k-points): 23 s on 16 vCPUs (Intel Xeon).", "r²SCAN single point with electric field gradients on a coarser k-mesh as a check (22 atoms, 216 k-points): 1.9 min on 4 vCPUs (Intel Xeon).", "r²SCAN single point (22 atoms, 216 k-points): 62 s on 16 vCPUs (Intel Xeon).", "Together these used 30 vCPU-minutes."]}}